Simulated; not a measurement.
{"formula": "Ca2Au3Al4Ge", "space_group": "P-4m2", "property": "Mössbauer parameters", "of": {"nucleus": "197Au"}, "method": {"name": "r²SCAN", "program": "dft", "known_error": "Those of linear gold(I) were 11 to 38% too small, and those of square-planar gold(III) up to 1.9 mm/s off, most of all where the measured one is near zero."}, "notes": ["Spin–orbit coupling is left out, which can move the gradients at and beside Au. In our tests it moved some heavy elements' by next to nothing, and Bi's in Bi₂Se₃ by over half.", "The line was fitted to shifts from −1.47 to +2.45 mm/s, so one outside that range may be further off."], "caution": "Some of these results are doubtful; see the notes after them.", "structure": {"cell": {"a": 4.344, "c": 10.648}, "sites": [["Ca", "2g", 0, 0.5, 0.2489], ["Au", "1a", 0, 0, 0], ["Au", "2g", 0, 0.5, 0.6317], ["Al", "1c", 0.5, 0.5, 0.5], ["Al", "1d", 0, 0, 0.5], ["Al", "2g", 0, 0.5, 0.8649], ["Ge", "1b", 0.5, 0.5, 0]], "relaxed_in": "r²SCAN", "starting_structure": "a calculated one from the Alexandria database"}, "values": {"sites": {"Au1": {"isomer_shift_mm_per_s": null, "quadrupole_splitting_mm_per_s": -1.82, "Vzz_1e21_V_per_m2": -17.2, "asymmetry": 0, "Vzz_axis": "along c"}, "Au2": {"isomer_shift_mm_per_s": null, "quadrupole_splitting_mm_per_s": 0.26, "Vzz_1e21_V_per_m2": 2.33, "asymmetry": 0.52, "Vzz_axis": "at right angles to c"}}}, "ground_state": {"method": "r²SCAN", "program": "dft", "energy_above_hull_meV_per_atom": 41, "magnetic_order": "none"}, "notes_on_the_results": {"notes": ["The parameters are for atoms at rest. Velocities are for the γ ray of 77.3 keV. The splitting has the sign of eQVzz, for the ground level's tabulated quadrupole moment Q of +547 mb (Stone, IAEA, INDC(NDS)-0833, 2021). A site's number counts its element's sites in the structure's order.", "At Au1 the isomer shift comes out as +4.60 mm/s.", "At Au2 the isomer shift comes out as +5.68 mm/s.", "At Au2, a coarser mesh of k-points changes the quadrupole splitting by 0.02 mm/s.", "By Löwdin's projections in the DFT code, Au1's d orbitals hold 9.60 electrons, and dxy + dx²−y² − (dxz + dyz)/2 − dz² is +0.01, with z along the axis of Vzz; Au2's d orbitals hold 9.56 electrons, and dxy + dx²−y² − (dxz + dyz)/2 − dz² is −0.01, with z along the axis of Vzz. These counts move charge from anions to cations, so they compare only between sites with like neighbours, and to about 0.03 electron. A positive imbalance makes Vzz more positive, but uneven p orbitals, which aren't counted, often outweigh it.", "The isomer shift is against a source in Pt, from the density at the nucleus by a straight line that is fitted to the measured shifts of 12 sites. It misses those by nearly a fifth of their range, so the shift isn't given as a value."]}, "run_times": {"this_property": ["r²SCAN single point with electric field gradients (10 atoms, 1,960 k-points): 7.2 min on 4 vCPUs (Intel Xeon).", "r²SCAN single point with electric field gradients on a coarser k-mesh as a check (10 atoms, 968 k-points): 2.2 min on 4 vCPUs (Intel Xeon).", "r²SCAN single point (10 atoms, 432 k-points): 31 s on 4 vCPUs (AMD EPYC).", "Together these used 39 vCPU-minutes."]}}